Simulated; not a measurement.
{"fragment": "SiH", "formula": "SiH", "face": "δ-Ni₂Si(100)", "about": "Part of a network of reactions for the thermal atomic layer deposition of Ni2Si on itself. The slab was cut from the crystal at rev-vdW-DF2's lattice (a = 5.016, b = 3.715, c = 7.040 Å), and is 6.9 Å thick, with its lowest 44% of atoms held and Ni outermost. In rev-vdW-DF2 it had the lowest surface energy, by only 1 to 3%, of 57 endings of 9 low-index faces that aren't polar, each in its smallest cell, at chemical potentials midway between those of the film's equilibria with its two neighbouring solids. In rev-vdW-DF2's tests of this slab with Cl, CO and an adatom, a finer k-mesh than the energies' moved an energy of adsorption by up to 0.007 eV (0.5%), a wider cell (where the site was the same) by 0.009 eV (0.7%), and more held layers by 0.07 eV (5.0%), where the percentages are of those energies' mean size. The film is taken to be this form of the crystal, though it may grow in another, or be amorphous.", "method": "Plane-wave PAW DFT. rev-vdW-DF2 made the structures and vibrations, from starts that learned potentials proposed, and r²SCAN+rVV10, optB88-vdW and RPBE are single points on those structures. optB88-vdW is close kin to rev-vdW-DF2, so their agreement shows little, and RPBE has no dispersion, so it binds large fragments too weakly. A star marks what is adsorbed. Each fragment is alone in its cell on a clean face, where a film that grows is crowded and rough. Energies are electronic, with no zero-point energy unless they say so. The slab is Ni48Si24, with its lowest 32 atoms held, in a cell of 1.05 nm² by 22.5 Å, with a dipole correction. Its k-mesh is 2×2 shifted for structures and 3×3 for energies, which are extrapolated from a Gaussian smearing of 0.2 eV. Each energy had a search for lower electronic states. rev-vdW-DF2's also tested for a magnet, and the other methods have spin only where it found one. Free molecules and solids were relaxed in rev-vdW-DF2 too, in cells and meshes of their own, and each method has one cutoff for them and the slab. Atoms count as bonded within 1.22 times the sum of their covalent radii plus 0.1 Å, and hollows of different stacking aren't told apart. Wavenumbers are with the slab held still, so by the reduced mass the stretch of a bond to one of its atoms is too low, by up to about half where that atom is much the lighter.", "search": "The learned potential PET-MAD relaxed 32 starts, which were made by docking it at random sites. It then tried 16 changes to the lowest. Another learned potential relaxed 48 more starts. DFT relaxed 5 of the proposed structures.", "known_errors": ["Against 9 binding energies of H, O and small molecules on Ru, Rh and Ir, derived from measurements, the mean absolute error was 0.33 eV (29% of the mean size) in rev-vdW-DF2, 0.49 (43%) in r²SCAN+rVV10, 0.33 (29%) in optB88-vdW and 0.29 (25%) in RPBE. In rev-vdW-DF2, all of them were too strong. RPBE's error is mostly that of NH₃ and two alkanes, which it binds too weakly or not at all. In rev-vdW-DF2, 7 differences between them of over 0.2 eV (0.61 on average) were 25% off, and 100% had the right sign. So rev-vdW-DF2 missed our pass mark (0.2 eV and 25%, with differences under 50% off and 85% right in sign). Trends between faces are barely tested. No measured case had a halogen, a precursor or a large ligand, or was on Mo or a compound.", "A random 75 early fragments were searched again, about three times as hard and from another seed. In rev-vdW-DF2 that found a state over 0.1 eV lower (3% of a mean formation energy) in 6 of them, by at most 0.8 eV. The larger ones among them had had about 50 to 65 starts on PET-MAD, where later ones have 112."], "first_starts_that_became_something_else_on_PET-MAD": {"H* + Si*": 4}, "formation_energy_eV": {"reaction": "SiH4(g) → SiH* + 1.5 H2(g)", "rev-vdW-DF2": -0.93, "r²SCAN+rVV10": -1.07, "optB88-vdW": -0.76, "RPBE": -0.64, "range": "0.43 eV, 51% of their mean size (0.31 eV without RPBE)", "signs": "agree"}, "in_rev-vdW-DF2": {"bonded": "Si to 4 Ni and 3 Si", "bonds_to_the_slab_Å": {"Si1–Ni(s)": [2.33, 2.33, 2.36, 2.67], "Si1–Si(s)": [2.52, 2.52, 2.65]}, "own_bonds_Å": {"Si1–H2": 1.49}, "bader_charge_e": 0.31, "bader_charges_e": {"Si1": 0.91, "H2": -0.6}, "work_function_eV": {"clean": 4.95, "with_it": 4.9}, "d_band_centre_of_the_bonded_atoms_when_clean_eV": -1.72, "largest_move_of_a_slab_atom_Å": 0.23, "wavenumbers_cm-1": "159 268 293 505 551 2124", "poses_and_their_eV_above_it_on_the_structures_mesh": [["Si to 4 Ni and 3 Si", 0.0], ["Si to 3 Ni and 1 Si; H to 1 Ni", 0.13], ["Si to 4 Ni and 1 Si", 0.18]], "structure_Å": "Si1 0.00 0.00 0.34; H2 0.21 0.22 1.80; Ni(s) -0.06 -0.06 -2.02; Ni(s) 1.53 1.61 -1.14; Si(s) -1.75 -1.84 -0.43; Si(s) 2.27 -0.56 -0.58; Si(s) -0.68 2.24 -0.58; Ni(s) 0.51 -2.06 -0.62; Ni(s) -2.08 0.40 -0.62"}, "run_times": ["a search for a fragment's poses with the learned potential PET-MAD (74 atoms): 170 s on 16 vCPUs (AMD EPYC).", "relaxations with a learned potential, and not DFT (74 atoms): 8 s on one shared H100.", "rev-vdW-DF2 relaxation of a slab, 6 runs (72 to 74 atoms): 23 to 109 s each on 16 vCPUs (AMD EPYC).", "rev-vdW-DF2 single point on a slab, with a search for lower electronic states, 3 runs (72 to 74 atoms): 21 to 351 s each on 16 vCPUs (AMD EPYC).", "r²SCAN+rVV10 single point on a slab, with a search for lower electronic states, 2 runs (72 to 74 atoms): 89 to 116 s each on 16 vCPUs (AMD EPYC).", "optB88-vdW single point on a slab, with a search for lower electronic states, 2 runs (72 to 74 atoms): 32 to 34 s each on 16 vCPUs (AMD EPYC).", "RPBE single point on a slab, with a search for lower electronic states, 2 runs (72 to 74 atoms): 26 to 29 s each on 16 vCPUs (AMD EPYC).", "rev-vdW-DF2 force constants of an adsorbate by finite differences in the DFT code (74 atoms): 185 s on 16 vCPUs (AMD EPYC)."]}